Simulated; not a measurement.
{"formula": "BaAuBi", "space_group": "I4_1md", "property": "plasma frequency and Fermi velocity", "method": {"name": "r²SCAN+rVV10", "program": "The DFT code and BoltzTraP2 26.3.1", "known_error": "In our tests on 28 metals, its plasma frequencies missed the measured ones by 13% in the median and were mostly too high, most of all in the magnets Fe and FeSn, at 1.7 and 2.6 times the measured."}, "notes": ["BoltzTraP2 interpolated the bands from 264 irreducible k-points. The sums over the Fermi surface are at 300 K, without spin–orbit coupling. The plasma frequency is Drude's, unscreened. All electrons are taken to have one mean free path λ, which isn't calculated. Correlations that make electrons heavier are left out."], "caution": "Some of these results are doubtful; see the notes after them.", "values": {"plasma_frequency_eV": 1.2, "rms_fermi_velocity_1e5_m_per_s": 3.94, "resistivity_times_mean_free_path_1e-16_ohm_m2": 160, "lowest_plasma_frequency_eV": 1.08, "highest_plasma_frequency_eV": 1.41, "resistivity_times_mean_free_path_along_best_axis_1e-16_ohm_m2": 143, "resistivity_times_mean_free_path_along_worst_axis_1e-16_ohm_m2": 169}, "structure": {"cell": {"a": 4.807, "c": 16.996}, "sites": [["Ba", "4a", 0, 0, 0], ["Au", "4a", 0, 0, 0.4177], ["Bi", "4a", 0, 0, 0.5838]], "relaxed_in": "r²SCAN+rVV10", "starting_structure": "a calculated one from the Alexandria database"}, "ground_state": {"method": "r²SCAN+rVV10", "program": "dft", "energy_above_hull_meV_per_atom": 64, "magnetic_order": "none"}, "notes_on_the_results": {"notes": ["The plasma frequency is 1.08 eV in the ab plane and 1.41 along c, with a root mean square of 1.20. On their own k-mesh, these sums have 0.12 states per eV and atom at the Fermi level.", "The resistivity times λ is 169 × 10⁻¹⁶ Ω m² in the ab plane and 143 along c, with a harmonic mean of 160.", "In this method it has few carriers, whose number rests on a slight overlap of the bands, so these figures are only rough.", "The remaining notes are on the crystal's structure and ground state.", "The crystal lies 64 meV per atom above another structure of this formula, in space group P6_3/mmc."]}, "run_times": {"this_property": ["r²SCAN+rVV10 single point with band energies (6 atoms, 243 k-points, bands at 46 k-points): 31 s on 4 vCPUs (Intel Xeon).", "r²SCAN+rVV10 single point with band energies, 4 runs (6 atoms, 243 k-points): from 18 s (bands at 108 k-points) to 32 s (bands at 320 k-points) on 16 vCPUs (Intel Xeon), summing to 1.7 min.", "BoltzTraP2, band interpolation and Boltzmann transport, 3 runs (6 atoms, 4 bands): from 3 s (108 irreducible k-points) to 4 s (46 irreducible k-points) on 4 vCPUs (AMD EPYC), summing to 10 s.", "Together these used 29 vCPU-minutes."]}}